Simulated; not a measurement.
{"material": "amorphous Ba₀.₈Zr₀.₂O₁.₂ on InGaAs₂", "family": "amorphous insulators on silicon, germanium and other cubic channels", "design": {"channel": "InGaAs2", "host": "Ba", "guest": "Zr", "share": 0.2, "nitrogen": 0}, "what": "one cell of amorphous Ba₀.₈Zr₀.₂O₁.₂", "formula": "Ba32Zr8O48", "method": "Quenched from the melt with the learned potential PET-MAD, which also gave the vibrations, and relaxed with its cell in r²SCAN (our DFT code). The gap with vibrations is from one snapshot, so its difference from the gap at rest is noisy. A gap is at Γ. It passes over one filled level for every 20 anions, and up to as many empty ones that are spread over fewer than ten atoms. Our DFT code is version 0.2.0, and VASP is version 6.6.1, in our patched build r10. PET-MAD gives forces in two ways, as the gradient of its energy and by a quicker direct prediction, which needn't agree with it. This cell was quenched with the gradient, and the glasses in the method's own check against measurements with the direct forces. The optical permittivity is from r²SCAN in VASP.", "check_against_measurements": {"summary": "This method failed its check, against internal photoemission from one group on 12 channels and photoemission from seven groups on silicon. Between channels, a change in the insulator's conduction edge over the channel's valence edge was 0.68 eV off (root mean square), where 0.5 was allowed and predicting no change gives 0.70. A change of insulator was 0.69 eV off for electrons, against 0.64, and 0.87 for holes, against 0.92. Without silica, both were about twice as far off as predicting no change. Against internal photoemission, the conduction edges of insulators other than silica lay 0.5 eV too low on silicon, on average, and 0.5 eV too high on germanium. Barriers for holes were 0.7 eV too high on average, and Al₂O₃'s and HfO₂'s on silicon 0.9 to 2.3 eV too high. Nine of the alloy channels weren't compared, SiGe among them. The channel's gap, which the barrier for electrons subtracts, is unchecked, as are the density, the permittivity and the bonds.", "properties": {}}, "caveats": ["By our own rule, a cell is partly crystallised if its cations' strongest Bragg peak is over half a perfect crystal's. Glassy ones have 0.15 to 0.4 of it, and some lie between.", "The hybrid's gaps of these glasses can miss those of real films by about 2 eV either way. Silica's is 9.9 eV against a measured 8.9 (Afanas'ev and Stesmans, 2000)."], "quench_ps": 14.4, "partly_crystallised": false, "density_g_cm3": 5.143, "optical_permittivity_zz": 3.548, "gap_ev": {"r2scan": 3.071, "hse06": 3.952, "dielectric_dependent_pbe0": 4.939, "dielectric_dependent_pbe0_with_vibrations": 4.675}, "cations": {"Ba": {"anions_around": 5.188, "median_bond_angstrom": 2.677}, "Zr": {"anions_around": 4.875, "median_bond_angstrom": 2.048}}, "largest_force_left_ev_angstrom": 0.06, "structure_from_learned_potential": {"lattice_angstrom": [[12.42, 0.0, 0.0], [0.0, 12.42, 0.0], [0.0, 0.0, 12.42]], "sites_fractional": [["Zr", 0.0212, 0.2541, 0.5411], ["Ba", 0.5011, 0.0124, 0.6557], ["Zr", 0.1283, 0.3106, 0.0345], ["O", 0.5189, 0.9656, 0.0546], ["Ba", 0.5297, 0.3327, 0.7607], ["Zr", 0.6713, 0.5791, 0.8948], ["O", 0.7942, 0.2249, 0.99], ["O", 0.9791, 0.6589, 0.2765], ["Ba", 0.4728, 0.8392, 0.9063], ["Zr", 0.7327, 0.2628, 0.3723], ["Ba", 0.2086, 0.6455, 0.2676], ["Ba", 0.9559, 0.5531, 0.0753], ["O", 0.9105, 0.9548, 0.0522], ["O", 0.2872, 0.3279, 0.0603], ["Ba", 0.3473, 0.1341, 0.0124], ["Ba", 0.0377, 0.6586, 0.5476], ["O", 0.0398, 0.4084, 0.9408], ["Ba", 0.6987, 0.5068, 0.5465], ["O", 0.4973, 0.5265, 0.5082], ["O", 0.6533, 0.1649, 0.4965], ["O", 0.1699, 0.1993, 0.9078], ["O", 0.0869, 0.3672, 0.4406], ["Ba", 0.4487, 0.7424, 0.4709], ["Zr", 0.8199, 0.7135, 0.3403], ["O", 0.7082, 0.2157, 0.7383], ["Ba", 0.9529, 0.4558, 0.3311], ["Ba", 0.9679, 0.7274, 0.8331], ["O", 0.9327, 0.1478, 0.6454], ["O", 0.0786, 0.7168, 0.0323], ["Zr", 0.4779, 0.4664, 0.3534], ["O", 0.8477, 0.5987, 0.4536], ["Ba", 0.4824, 0.1669, 0.3424], ["Ba", 0.1531, 0.4768, 0.7882], ["O", 0.4, 0.6072, 0.3221], ["Ba", 0.3841, 0.9135, 0.2033], ["O", 0.4535, 0.1529, 0.8264], ["O", 0.0905, 0.1322, 0.4651], ["Ba", 0.0145, 0.8517, 0.2051], ["O", 0.8209, 0.3273, 0.2538], ["O", 0.3686, 0.3516, 0.3668], ["O", 0.0754, 0.1746, 0.108], ["O", 0.2013, 0.8391, 0.3076], ["Ba", 0.2522, 0.9961, 0.4288], ["Ba", 0.0628, 0.0315, 0.9417], ["O", 0.6383, 0.5692, 0.7355], ["O", 0.6917, 0.1401, 0.2771], ["O", 0.7727, 0.712, 0.1835], ["O", 0.3039, 0.0055, 0.627], ["Ba", 0.74, 0.8485, 0.0226], ["O", 0.1063, 0.3147, 0.6575], ["Ba", 0.8739, 0.3311, 0.8423], ["Ba", 0.6833, 0.3697, 0.0944], ["O", 0.2393, 0.9043, 0.9458], ["O", 0.2729, 0.6642, 0.8616], ["O", 0.3425, 0.3962, 0.7118], ["O", 0.7614, 0.9906, 0.5932], ["O", 0.6599, 0.7371, 0.389], ["O", 0.7886, 0.4905, 0.9638], ["Ba", 0.6372, 0.1015, 0.919], ["Ba", 0.6802, 0.9598, 0.3959], ["O", 0.6355, 0.9281, 0.8278], ["O", 0.3294, 0.7142, 0.102], ["Ba", 0.6965, 0.7996, 0.695], ["Ba", 0.5668, 0.6814, 0.1941], ["Ba", 0.968, 0.964, 0.5453], ["Ba", 0.1889, 0.2573, 0.2846], ["O", 0.8777, 0.86, 0.3759], ["Ba", 0.2647, 0.4411, 0.5316], ["O", 0.6201, 0.3726, 0.384], ["O", 0.0388, 0.8278, 0.6695], ["O", 0.4821, 0.8008, 0.674], ["Ba", 0.2448, 0.8248, 0.6997], ["O", 0.3246, 0.1018, 0.2405], ["Ba", 0.4018, 0.4995, 0.0372], ["O", 0.9967, 0.5769, 0.7177], ["O", 0.771, 0.7141, 0.8698], ["Zr", 0.7713, 0.1518, 0.6119], ["O", 0.0879, 0.4121, 0.1663], ["Ba", 0.2583, 0.1907, 0.7265], ["O", 0.4695, 0.9552, 0.3991], ["Ba", 0.8747, 0.1418, 0.1478], ["O", 0.848, 0.2782, 0.4961], ["O", 0.5702, 0.6718, 0.9832], ["Zr", 0.2272, 0.7499, 0.9874], ["O", 0.534, 0.4798, 0.1972], ["O", 0.563, 0.4442, 0.9264], ["Ba", 0.427, 0.5957, 0.7122], ["O", 0.2536, 0.6476, 0.5778]]}, "structure_after_r2scan": {"lattice_angstrom": [[12.885, -0.375, 0.339], [-0.375, 11.589, -0.43], [0.339, -0.43, 12.777]], "sites_fractional": [["Zr", 0.0297, 0.2489, 0.5334], ["Ba", 0.5012, 0.0283, 0.6507], ["Zr", 0.1239, 0.3178, 0.0402], ["O", 0.5019, 0.0301, 0.066], ["Ba", 0.5372, 0.3427, 0.752], ["Zr", 0.6689, 0.5872, 0.8949], ["O", 0.7981, 0.2383, 0.004], ["O", 0.9875, 0.6734, 0.2742], ["Ba", 0.4786, 0.8661, 0.9129], ["Zr", 0.723, 0.2621, 0.3842], ["Ba", 0.2013, 0.6154, 0.2669], ["Ba", 0.9583, 0.5726, 0.0864], ["O", 0.9132, 0.9458, 0.0754], ["O", 0.2749, 0.336, 0.0743], ["Ba", 0.3353, 0.1295, 0.0116], ["Ba", 0.0389, 0.6138, 0.5588], ["O", 0.0484, 0.4225, 0.953], ["Ba", 0.6744, 0.5488, 0.5295], ["O", 0.4773, 0.5415, 0.4968], ["O", 0.6531, 0.1706, 0.5127], ["O", 0.158, 0.203, 0.9086], ["O", 0.0909, 0.3816, 0.4459], ["Ba", 0.4087, 0.7481, 0.4645], ["Zr", 0.8344, 0.7029, 0.34], ["O", 0.7166, 0.2372, 0.739], ["Ba", 0.9549, 0.4462, 0.3354], ["Ba", 0.949, 0.6841, 0.8328], ["O", 0.9314, 0.1641, 0.6418], ["O", 0.0674, 0.7398, 0.0011], ["Zr", 0.4767, 0.4574, 0.3479], ["O", 0.8587, 0.6069, 0.4598], ["Ba", 0.4954, 0.1394, 0.2568], ["Ba", 0.1603, 0.4536, 0.789], ["O", 0.4026, 0.6019, 0.3042], ["Ba", 0.3662, 0.8809, 0.1901], ["O", 0.4496, 0.144, 0.8185], ["O", 0.0747, 0.1136, 0.4445], ["Ba", 0.0318, 0.8859, 0.2329], ["O", 0.8077, 0.3349, 0.2656], ["O", 0.3705, 0.3311, 0.3565], ["O", 0.0707, 0.1732, 0.1127], ["O", 0.2112, 0.8303, 0.3209], ["Ba", 0.2592, 0.0153, 0.4242], ["Ba", 0.0623, 0.0088, 0.9628], ["O", 0.6227, 0.5734, 0.7437], ["O", 0.6974, 0.122, 0.2899], ["O", 0.7791, 0.6335, 0.2006], ["O", 0.3121, 0.9953, 0.6093], ["Ba", 0.7383, 0.8732, 0.0148], ["O", 0.1414, 0.2829, 0.63], ["Ba", 0.886, 0.3375, 0.8405], ["Ba", 0.7142, 0.4146, 0.1079], ["O", 0.2589, 0.9081, 0.9638], ["O", 0.2635, 0.6629, 0.8413], ["O", 0.3515, 0.3892, 0.7128], ["O", 0.7626, 0.9929, 0.594], ["O", 0.677, 0.7194, 0.3954], ["O", 0.8008, 0.5209, 0.9387], ["Ba", 0.6294, 0.1524, 0.9253], ["Ba", 0.6767, 0.9511, 0.4081], ["O", 0.6493, 0.9509, 0.86], ["O", 0.2908, 0.6819, 0.0901], ["Ba", 0.693, 0.8207, 0.7088], ["Ba", 0.5901, 0.6857, 0.217], ["Ba", 0.9565, 0.9465, 0.5519], ["Ba", 0.191, 0.2537, 0.2733], ["O", 0.8732, 0.8726, 0.365], ["Ba", 0.2773, 0.4236, 0.5325], ["O", 0.6123, 0.3773, 0.3905], ["O", 0.0289, 0.8064, 0.6751], ["O", 0.4898, 0.8195, 0.691], ["Ba", 0.2264, 0.8251, 0.7005], ["O", 0.3028, 0.0826, 0.2262], ["Ba", 0.4173, 0.4988, 0.0541], ["O", 0.9953, 0.5123, 0.7167], ["O", 0.7659, 0.7353, 0.8612], ["Zr", 0.7766, 0.1668, 0.6081], ["O", 0.0841, 0.4273, 0.1745], ["Ba", 0.2652, 0.1789, 0.7363], ["O", 0.4767, 0.9314, 0.3508], ["Ba", 0.8676, 0.1504, 0.1534], ["O", 0.8513, 0.2723, 0.4839], ["O", 0.5832, 0.6904, 0.0012], ["Zr", 0.2182, 0.7416, 0.9756], ["O", 0.5401, 0.4595, 0.1974], ["O", 0.5771, 0.4383, 0.9324], ["Ba", 0.4236, 0.6092, 0.7066], ["O", 0.2514, 0.647, 0.5774]]}, "run_times": ["r²SCAN and HSE06 on the channel's crystal in our DFT code (8 atoms): 279 s on 16 vCPUs (AMD EPYC).", "melt and quench of the insulator on the channel with PET-MAD, 10 runs (221 atoms): 909 to 2,658 s each on 16 vCPUs (AMD EPYC).", "r²SCAN relaxation of the stack in our DFT code, 10 runs (221 atoms): 402 to 1,176 s each on 16 vCPUs (Intel Xeon).", "melt, quench and vibrations of the glass with PET-MAD, on its energy's gradient, 6 runs (88 atoms): 2,381 to 2,729 s each on 4 vCPUs (AMD EPYC).", "r²SCAN relaxation of the glass in our DFT code, 6 runs (88 atoms): 186 to 476 s each on 16 vCPUs (AMD EPYC, Intel Xeon).", "levels of the glass in our DFT code, once with HSE06 and twice with dielectric-dependent PBE0, 6 runs (88 atoms): 244 to 349 s each on 16 vCPUs (AMD EPYC)."]}